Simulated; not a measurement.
{"formula": "CsH2AsO3S", "space_group": "Cm", "property": "refractive index and optical absorption", "method": {"name": "r²SCAN by independent particles, moved to HSE06's gap, without excitons, local fields, phonons or spin–orbit coupling", "program": "dft", "known_error": "In our tests on 54 crystals with direct gaps over 1.2 eV, it missed the refractive index measured below the gap by 3% on average, while Abbe numbers were about a quarter too high, and absorption near the edge was often only half the measured."}, "notes": ["Local fields, which are strong in a molecule or a molecular ion, would lower the index most along its bonds, and can halve the birefringence.", "The remaining notes are on the crystal's structure and ground state.", "The gap in r²SCAN is typically 20 to 30% too narrow, by our tests."], "structure": {"cell": {"a": 6.894, "b": 6.721, "c": 6.454, "beta": 105.63}, "sites": [["Cs", "2a", 0, 0, 0], ["H", "4b", 0.164, 0.1971, 0.5882], ["As", "2a", 0.4942, 0, 0.5015], ["O", "2a", 0.2521, 0, 0.5048], ["O", "4b", 0.1064, 0.3025, 0.6658], ["S", "2a", 0.5532, 0, 0.2009]], "relaxed_in": "r²SCAN", "starting_structure": "a calculated one from the Alexandria database"}, "values": {"refractive_index_at_long_wavelengths": 1.71, "electronic_permittivity": 2.92, "refractive_index_at_589_nm": 1.73, "refractive_index_at_589_nm_by_polarisation": {"at 32° from a": 1.68, "along b": 1.68, "at 17° from c": 1.84}, "birefringence_at_long_wavelengths": 0.147, "birefringence_at_589_nm": 0.161, "abbe_number": 39, "onset_of_direct_absorption_at_1_per_μm_eV": 4.98, "onset_above_band_gap_eV": 0.09, "onset_of_direct_absorption_at_10_per_μm_eV": 6.6, "direct_absorption_at_589_nm_per_μm": 0, "efficiency_of_an_ideal_solar_cell_0.5_μm_thick_by_direct_absorption_percent": 0.0}, "ground_state": {"method": "r²SCAN", "program": "dft", "energy_above_hull_meV_per_atom": 43, "magnetic_order": "none"}, "notes_on_the_results": {"notes": ["Every transition is moved up by 0.86 eV, which makes the least direct gap 4.92 eV, as in HSE06. The band gap in HSE06 is 4.89 eV, and without phonons nothing is absorbed between the two.", "The transition across r²SCAN's least direct gap, at Γ, is allowed: its Kane energy 2|p|²/m is 1.24 eV, as a mean over polarisations. That is summed over the 2 transitions within about 0.03 eV of the lowest.", "Some polarisation reaches 1 per μm at 4.94 eV, and at 5.56 eV all of them do, a spread of 0.62 eV. The first polarisation lies nearly perpendicular to the bc plane and the last along c, 85° apart.", "Up to 12 eV, the mean ε₂, smoothed by 0.1 eV, has peaks of 0.36 at 6.0 eV, 4.2 at 7.9 eV, 4.3 at 8.8 eV and 3.4 at 9.8 eV.", "The onsets share the error of HSE06's gap. In our tests on crystals other than halides to which it gave 4 to 6 eV, HSE06 missed 14 measured band gaps by 0.4 eV on average, nearly always too narrow, and 28 edges of absorption by as much, either way."]}, "run_times": {"this_property": ["HSE06 single point with band energies (8 atoms, 45 k-points, bands at 5 k-points): 12 s on 16 vCPUs (Intel Xeon).", "r²SCAN single point with independent-particle optics (8 atoms, 147 k-points, 55 bands, k·p interpolation between the k-points): 40 s on 4 vCPUs (Intel Xeon).", "r²SCAN single point with independent-particle optics (8 atoms, 147 k-points, 1 k-point for the optics, 17 empty bands): 20 s on 4 vCPUs (Intel Xeon).", "Together these used 7.2 vCPU-minutes."]}}